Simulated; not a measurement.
{"formula": "CrN", "space_group": "I4/m", "property": "relaxed structure and formation energy", "method": {"name": "r²SCAN", "program": "dft", "known_error": "On magnetic metals in our tests, it missed measured formation enthalpies by 0.08 eV per atom and volumes by 2% on average. Its competing phases and elements may have used one too. Put on one zero, their energies agreed within 0.13 meV per atom in nine of ten, but about one magnetic run in fifty ended in another state."}, "notes": ["A learned potential took the relaxation's first steps, and DFT finished it. No distortion of lower symmetry was looked for, except any that an order of spins or orbitals brings, so the crystal may be unstable against one.", "The hull is built from a list of measured and predicted phases of these elements, in the same method. Most of those were relaxed by a learned potential and then loosely by DFT, which in a few left the potential's cell as it was.", "In our tests the cohesive energies of 22 transition metals missed by 0.4 eV per atom on average, and a compound carries its elements' errors in proportion.", "The states at the Fermi level are averaged over about 0.1 eV.", "The formation energy is relative to antiferromagnetic bcc Cr and N₂ molecules.", "r²SCAN can give a metal moments that are too large, or that the real one lacks, and can choose the wrong order."], "values": {"formation_energy_eV_per_atom": -0.478, "energy_above_hull_meV_per_atom": 384, "cohesive_energy_eV_per_atom": 4.62, "band_gap_eV": 0.0, "states_at_fermi_level_per_eV_per_atom": 0.48, "unenhanced_sommerfeld_coefficient_mJ_per_K2_per_mol_of_atoms": 1.12, "density_g_per_cm3": 4.6, "volume_Å3_per_atom": 11.92, "magnetic_order": "antiferromagnetic", "kind_of_order_is_decided_in_this_method": true, "net_moment_μB_per_formula_unit": 0.0, "dimensions_of_bonding": 3, "is_polar": false, "nearest_neighbours_Å": {"Cr–N": 1.87}, "neighbours": {"Cr": "4 N (1 at 1.87, 2 at 1.89 and 1 at 1.92 Å) and 6 Cr (2 at 2.60 and 4 at 2.96 Å)", "N": "4 Cr (1 at 1.87, 2 at 1.89 and 1 at 1.92 Å)"}, "lowest_mixture_of_other_formulas": [{"formula": "Cr3N4", "space_group": "Fd-3m", "share_of_atoms": 0.583, "formation_energy_eV_per_atom": -0.506, "structure_is_from": "the Materials Project"}, {"formula": "Cr3N2", "space_group": "I4/mmm", "share_of_atoms": 0.417, "formation_energy_eV_per_atom": -0.607, "structure_is_from": "the Materials Project"}], "energy_above_that_mixture_meV_per_atom": 69}, "measured": ["Measured on CrN (NaCl type, Fm-3m): cohesive energy 5.14 eV per atom.", "Measured on CrN (rock-salt, Fm-3m): cohesive energy 5.15 eV per atom.", "Measured on CrN (fcc, Fm-3m): density 6.12 g/cm³.", "Measured on CrN (NaCl type, Fm-3m): density 6.1 g/cm³ (X-ray density, X-ray powder diffraction).", "Measured on CrN (B1, Fm-3m): density 6.1 g/cm³ (X-ray density).", "Measured on CrN (Fm-3m): formation enthalpy -117 kJ/mol, or -0.606 eV/atom (298 K).", "Measured on CrN (Fm-3m): formation enthalpy -117.2 kJ/mol (298 K).", "Measured on CrN (Fm-3m): formation enthalpy -29 kcal/mol (298 K).", "Measured on CrN (Fm-3m): volume 8.92 Å³/atom (diffraction)."], "structure": {"cell": {"a": 7.721, "c": 3.2}, "sites": [["Cr", "8h", 0.1344, 0.3153, 0], ["N", "8h", 0.1023, 0.7364, 0]], "relaxed_in": "r²SCAN", "before_relaxation": {"source": "a calculated one from the Alexandria database", "space_group": "I4/m", "cell": {"a": 7.564, "c": 3.141}, "sites": [["Cr", "8h", 0.1341, 0.3165, 0], ["N", "8h", 0.0993, 0.747, 0]]}}, "notes_on_the_results": {"notes": ["Through its 4 N, Cr shares edges with 2 Cr, and corners with 8 Cr (Cr–N–Cr 104 to 161°).", "The crystal lies 384 meV per atom above another structure of this formula, a measured one (COD 9016422) in space group Fm-3m. That structure has a formation energy of −0.862 eV per atom and 8.9 Å³ per atom, and is listed with 2 atoms in its primitive cell. On its own mesh of k-points, that structure's gap is 0.3 eV in r²SCAN (a full calculation may find another magnetic order, and a gap that differs by about 1 eV)."]}, "run_times": {"relaxation_and_ground_state": ["The learned potential PET-OMat, first guess at the structure, which DFT may not use (8 atoms): 12 s on 4 vCPUs (AMD EPYC).", "r²SCAN single point, 6 runs (8 atoms): from 9 s (648 k-points, light settings) to 14 s (648 k-points, spin-polarised, light settings) on 4 vCPUs (AMD EPYC), summing to 68 s.", "r²SCAN single point, 23 runs (spin-polarised): from 7 s (16 atoms, 324 k-points, light settings) to 19 s (8 atoms, 900 k-points) on 16 vCPUs (AMD EPYC), summing to 4.5 min.", "r²SCAN relaxation, 9 runs (spin-polarised): from 12 s (8 atoms, 375 k-points, 9 steps) to 45 s (8 atoms, 648 k-points, 9 steps) on 16 vCPUs (AMD EPYC), summing to 3.3 min.", "r²SCAN single point, 2 runs (8 atoms, 648 k-points, spin-polarised, light settings): 69 s to 1.9 min each on 16 vCPUs (AMD EPYC).", "r²SCAN single point with band energies (16 atoms, 450 k-points, bands at 151 k-points, spin-polarised): 20 s on 16 vCPUs (AMD EPYC).", "Together these used 3.1 vCPU-hours."]}}